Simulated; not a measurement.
{"formula": "SrPd2In", "space_group": "Pmma", "property": "electric field gradients and quadrupole couplings", "method": {"name": "r²SCAN", "program": "our DFT code", "known_error": "In our tests on 74 crystals, 83 quadrupole couplings of various elements lay typically 10% from the measured ones, and within 25% four times in five, though small ones can be far off."}, "notes": ["The gradients are for atoms at rest. Vzz is the tensor's principal value of largest size. A coupling is the size of eQVzz/h, for the isotope's tabulated quadrupole moment Q (Stone, IAEA, INDC(NDS)-0833, 2021). A site's number counts its element's sites in the structure's order.", "Spin–orbit coupling is left out, which can move the gradients at and beside In. In our tests it moved some heavy elements' by next to nothing, and Bi's in Bi₂Se₃ by over half."], "caution": "Some of these results are doubtful; see the notes after them.", "structure": {"cell": {"a": 5.651, "b": 4.477, "c": 7.189}, "sites": [["Sr", "2e", 0.25, 0, 0.2823], ["Pd", "2b", 0, 0.5, 0], ["Pd", "2e", 0.25, 0, 0.8632], ["In", "2f", 0.25, 0.5, 0.6592]], "relaxed_in": "r²SCAN", "starting_structure": "a calculated one from the Alexandria database"}, "values": {"sites": {"Sr": {"Vzz_1e21_V_per_m2": -2.25, "asymmetry": 0.65, "isotope": "87Sr", "quadrupole_coupling_size_MHz": 16.6, "highest_NQR_line_MHz": 2.66}, "Pd1": {"Vzz_1e21_V_per_m2": 7.48, "asymmetry": 0.82, "isotope": "105Pd", "quadrupole_coupling_size_MHz": 119, "highest_NQR_line_MHz": 32.5}, "Pd2": {"Vzz_1e21_V_per_m2": -9.37, "asymmetry": 0.06, "isotope": "105Pd", "quadrupole_coupling_size_MHz": 150, "highest_NQR_line_MHz": 44.8}, "In": {"Vzz_1e21_V_per_m2": 12.7, "asymmetry": 0.18, "Vzz_axis": "along a", "isotope": "115In", "quadrupole_coupling_size_MHz": 236, "highest_NQR_line_MHz": 39.3}}}, "ground_state": {"method": "r²SCAN", "program": "our DFT code", "energy_above_hull_meV_per_atom": 43, "magnetic_order": "none"}, "notes_on_the_results": {"notes": ["By Löwdin's projections, In's p orbital along the axis of Vzz holds 0.62 electrons, and the two across it 0.74 each on average. These counts move charge from anions to cations, so they compare only between sites with like neighbours, and to about 0.03 electron. In our tests an imbalance of under 0.2 electron followed the gradient poorly.", "The gradient at Pd1 and Pd2 is what is left of large parts that cancel. In our repeats of gradients over 0.3 × 10²¹ V/m² that passed our other checks, our DFT code's and VASP's sizes differed by over a quarter at 3 of 36 sites of Pd and 12 of 55 of Pt.", "At Sr, Pd1 and Pd2, a coarser mesh of k-points may change the gradient by up to a quarter, or by 0.04 × 10²¹ V/m² where it is small.", "Where the asymmetry is near 1, Vzz's sign and axis say little.", "The remaining notes are on the crystal's structure and ground state.", "Another structure of this formula, one from OQMD in space group P6_3/mmc, lies 31 meV per atom below the crystal."]}, "run_times": {"this_property": ["Our DFT code, r²SCAN single point with electric field gradients, 2 runs (8 atoms): 11 s (2,080 k-points) and 18 s (960 k-points) on 16 vCPUs.", "Our DFT code, r²SCAN single point (8 atoms, 480 k-points): 47 s on 4 vCPUs (Intel Xeon).", "Together these used 11 vCPU-minutes."]}}